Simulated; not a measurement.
{"formula": "Sc2Zr4Ti", "space_group": "R3m", "property": "magnetic ground state among collinear orders", "method": {"name": "r²SCAN", "program": "dft", "known_error": "On metals with no moment on V to Ni or in an f shell in our tests, it told rightly whether a magnet has a net moment or is an antiferromagnet in 4 of 7, gave moments to 7 of 18 that have no magnetic order, and made weak magnets' moments several times too large. Its competing phases and elements may have used any of our builds. Put on one zero, their energies agreed within 0.13 meV per atom in nine of ten, but about one magnetic run in fifty ended in another state."}, "notes": ["The moments are spins alone, and a site's is that within a sphere whose radius is about 0.4 of its atom's shortest bond.", "A label such as Sc1 counts that element's sites, in the structure's order."], "caution": "Some of these results are doubtful; see the notes after them.", "values": {"magnetic_order": "ferromagnetic", "kind_of_order_is_decided_in_this_method": false, "net_moment_μB_per_formula_unit": 0.45, "magnetisation_T": 0.033, "site_moments_μB": {"Sc1": 0.22, "Zr2": 0.04}, "spin_polarisation_at_fermi_level_percent": -7, "list_of_orders": [{"order": "spins opposed in all of the Sc1–Sc1 pairs at 17.97 Å", "energy_meV_per_magnetic_atom": -0.6}, {"order": "parallel spins", "energy_meV_per_magnetic_atom": 0}, {"order": "no moments", "energy_meV_per_magnetic_atom": 2.6}]}, "structure": {"cell": {"a": 3.22, "c": 53.632}, "sites": [["Sc", "3a", 0, 0, 0], ["Sc", "3a", 0, 0, 0.0974], ["Zr", "3a", 0, 0, 0.1947], ["Zr", "3a", 0, 0, 0.2826], ["Zr", "3a", 0, 0, 0.7158], ["Zr", "3a", 0, 0, 0.813], ["Ti", "3a", 0, 0, 0.9056]], "relaxed_in": "r²SCAN", "starting_structure": "a calculated one from the Alexandria database"}, "ground_state": {"method": "r²SCAN", "program": "dft", "energy_above_hull_meV_per_atom": 75}, "notes_on_the_results": {"notes": ["By their coarse meshes of k-points, the list's energies can be several meV off.", "The polarisation is averaged over about 0.1 eV, and is negative since it favours the minority spin.", "The magnetic order is undecided, since the lowest states are too close to rank with confidence. One of them has opposed spins and no net moment, and the values are for another. DFT often gives a metal weak moments that the real one lacks, so this one's may not be real.", "This is the lowest state found from five collinear starts. The list's distances and energies, per magnetic atom, are from rougher runs with fewer k-points, on the structure relaxed from parallel spins. With the full k-points, and relaxed only where that promised a gain, the best other state lies 0.8 meV per magnetic atom higher. The atoms that count as magnetic here are half of the Sc."]}}